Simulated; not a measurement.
{"formula": "Nb2WSe2S4", "space_group": "Cm", "property": "relaxed structure and formation energy", "method": {"name": "r²SCAN+rVV10", "program": "dft", "known_error": "On layered crystals in our tests, it missed measured formation enthalpies by 0.08 eV per atom and volumes by 1.9% on average. Its competing phases and elements may have used any of our builds. Put on one zero, their energies agreed within 0.13 meV per atom in nine of ten, but about one magnetic run in fifty ended in another state."}, "notes": ["A learned potential took the relaxation's first steps, and DFT finished it. No distortion of lower symmetry was looked for, except any that an order of spins or orbitals brings, so the crystal may be unstable against one.", "The values with spin–orbit coupling rest on a further run, with no atom moved and the spins started along c. All the others leave it out.", "The hull is built from a list of measured and predicted phases of these elements, in the same method. Most of those were relaxed by a learned potential and then loosely by DFT, which in a few left the potential's cell as it was.", "In our tests the cohesive energies of 22 transition metals missed by 0.4 eV per atom on average, and a compound carries its elements' errors in proportion.", "A label such as Nb1 counts that element's sites, in the structure's order.", "The formation energy is relative to bcc Nb, bcc W, trigonal Se and orthorhombic S₈.", "Our list of phases has no other structure of this formula, so none was compared."], "caution": "Some of these results are doubtful; see the notes after them.", "values": {"formation_energy_eV_per_atom": -1.023, "energy_above_hull_meV_per_atom": 34, "cohesive_energy_eV_per_atom": 5.43, "band_gap_eV": 0.0, "states_at_fermi_level_per_eV_per_atom": 0.25, "unenhanced_sommerfeld_coefficient_mJ_per_K2_per_mol_of_atoms": 0.6, "density_g_per_cm3": 6.05, "volume_Å3_per_atom": 20.0, "magnetic_order": "antiferromagnetic", "kind_of_order_is_decided_in_this_method": true, "net_moment_μB_per_formula_unit": 0.0, "formation_energy_with_spin_orbit_eV_per_atom": -1.016, "band_gap_with_spin_orbit_eV": 0.0, "states_at_fermi_level_with_spin_orbit_per_eV_per_atom": 0.27, "dimensions_of_bonding": 2, "is_polar": true, "nearest_neighbours_Å": {"Nb–S": 2.47, "W–Se": 2.53}, "neighbours": {"Nb1 and Nb2": "6 S at 2.47 to 2.48 Å and 6 Nb at 3.33 Å [NbS₆ trigonal prism]", "W": "6 Se (5 at 2.53 and 1 at 2.54 Å) and 6 W at 3.33 Å [WSe₆ trigonal prism]", "Se1 and Se2": "3 W at 2.53 to 2.54 Å", "S1, S2, S3 and S4": "3 Nb at 2.47 to 2.48 Å"}, "lowest_mixture_of_other_formulas": [{"formula": "Nb3S5", "space_group": "P1", "share_of_atoms": 0.356, "formation_energy_eV_per_atom": -1.335, "structure_is_from": "the Materials Project"}, {"formula": "WS2", "space_group": "P6_3/mmc", "share_of_atoms": 0.333, "formation_energy_eV_per_atom": -0.916, "structure_is_from": "the Materials Project"}, {"formula": "NbSe3", "space_group": "P2_1/m", "share_of_atoms": 0.178, "formation_energy_eV_per_atom": -0.801, "structure_is_from": "the Materials Project"}, {"formula": "NbSe2", "space_group": "P6_3/mmc", "share_of_atoms": 0.133, "formation_energy_eV_per_atom": -1.009, "structure_is_from": "the Materials Project"}], "energy_above_that_mixture_meV_per_atom": 34}, "structure": {"cell": {"a": 5.767, "b": 3.326, "c": 18.874, "beta": 95.89}, "sites": [["Nb", "2a", 0, 0, 0], ["Nb", "2a", 0.4365, 0, 0.3289], ["W", "2a", 0.2175, 0, 0.6629], ["Se", "2a", 0.8547, 0, 0.5748], ["Se", "2a", 0.9138, 0, 0.7509], ["S", "2a", 0.0767, 0, 0.2457], ["S", "2a", 0.1324, 0, 0.4122], ["S", "2a", 0.3041, 0, 0.9166], ["S", "2a", 0.3598, 0, 0.0831]], "relaxed_in": "r²SCAN+rVV10", "before_relaxation": {"source": "a calculated one from the Alexandria database", "space_group": "P3m1", "cell": {"a": 3.346, "c": 21.038}, "sites": [["Nb", "1a", 0, 0, 0], ["Nb", "1b", "1/3", "2/3", 0.3207], ["W", "1a", 0, 0, 0.6484], ["Se", "1b", "1/3", "2/3", 0.5687], ["Se", "1b", "1/3", "2/3", 0.728], ["S", "1a", 0, 0, 0.2462], ["S", "1a", 0, 0, 0.3955], ["S", "1b", "1/3", "2/3", 0.0745], ["S", "1b", "1/3", "2/3", 0.9252]]}}, "notes_on_the_results": {"notes": ["The states at the Fermi level are averaged over about 0.1 eV. Its bands overlap so little that this average may be what gives it most of them, so they and the Sommerfeld coefficient are only rough.", "The crystal's structure is within 0.1 Å of space group R3m.", "The crystal's relaxation began in space group P3m1 with 9 atoms in the primitive cell, and didn't keep that symmetry.", "Through its 6 S, each Nb shares edges with 6 Nb. Through its 6 Se, W shares edges with 6 W.", "The strongest bonds, judged by their lengths, form layers, and the shortest contact between those is S–S at 3.60 Å.", "DFT often gives a metal weak moments that the real one lacks, so this one's may not be real.", "The pattern of the opposed spins is in doubt, since the order that was lowest in rougher runs seems to lack a change of structure by which the ground state gained.", "It has no gap, as the valence and conduction bands overlap, by at least 0.17 eV.", "With spin–orbit coupling it has no gap, as the valence and conduction bands overlap by at least 0.15 eV. Without it there is none, as they overlap by at least 0.17 eV. The two overlaps come from different k-points, so a change in them needn't all be the coupling's."]}, "run_times": {"relaxation_and_ground_state": ["The learned potential PET-MAD, first guess at the structure, which DFT may not use (9 atoms): 13 s on 4 vCPUs (AMD EPYC).", "r²SCAN+rVV10 single point, 14 runs (9 atoms): from 9 s (225 k-points, light settings) to 40 s (225 k-points, spin-polarised, light settings) on 4 vCPUs (Intel Xeon), summing to 5.8 min.", "r²SCAN+rVV10 single point, 24 runs (spin-polarised, light settings): from 7 s (9 atoms, 576 k-points) to 3.5 min (36 atoms, 144 k-points) on 16 vCPUs, summing to 17 min.", "r²SCAN+rVV10 relaxation, 15 runs (spin-polarised): from 15 s (9 atoms, 450 k-points, 5 steps) to 4.7 min (36 atoms, 75 k-points, 6 steps) on 16 vCPUs, summing to 21 min.", "r²SCAN+rVV10 single point with band energies, 3 runs (36 atoms, 160 k-points, spin-polarised): from 2.8 min (bands at 11 k-points) to 8.3 min (bands at 27 k-points) on 16 vCPUs, summing to 14 min.", "r²SCAN+rVV10 single point with density of states (36 atoms, 45 k-points, 360-point k-mesh for the density of states, spin-polarised): 1.7 min on 16 vCPUs (AMD EPYC).", "r²SCAN+rVV10+SOC single point with density of states (36 atoms, 45 k-points, 360-point k-mesh for the density of states): 12 min on 16 vCPUs (Intel Xeon).", "r²SCAN+rVV10+SOC single point with band energies (36 atoms, 45 k-points, bands at 13 k-points): 1.8 min on 16 vCPUs (AMD EPYC).", "Together these used 18 vCPU-hours."]}}